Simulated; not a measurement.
{"formula": "Ca2Ir3AgGe4", "space_group": "P-4m2", "property": "relaxed structure and formation energy", "method": {"name": "r²SCAN", "program": "dft", "known_error": "On alloys and other crystals with few anions or none in our tests, it missed measured formation enthalpies by 0.05 eV per atom and volumes by 1.5% on average. Its competing phases and elements may have used any of our builds. Put on one zero, their energies agreed within 0.13 meV per atom in nine of ten, but about one magnetic run in fifty ended in another state."}, "notes": ["A learned potential took the relaxation's first steps, and DFT finished it. No distortion of lower symmetry was looked for, except any that an order of spins or orbitals brings, so the crystal may be unstable against one.", "The values with spin–orbit coupling rest on a further run, with no atom moved. All the others leave it out.", "The hull is built from a list of measured and predicted phases of these elements, in the same method. Most of those were relaxed by a learned potential and then loosely by DFT, which in a few left the potential's cell as it was.", "In our tests the cohesive energies of 22 transition metals missed by 0.4 eV per atom on average, and a compound carries its elements' errors in proportion.", "The states at the Fermi level are averaged over about 0.1 eV.", "A label such as Ir1 counts that element's sites, in the structure's order.", "The formation energy is relative to fcc Ca, fcc Ir, fcc Ag and diamond Ge.", "Our list of phases has no other structure of this formula, so none was compared."], "values": {"formation_energy_eV_per_atom": -0.536, "energy_above_hull_meV_per_atom": 100, "cohesive_energy_eV_per_atom": 4.93, "band_gap_eV": 0.0, "states_at_fermi_level_per_eV_per_atom": 0.54, "unenhanced_sommerfeld_coefficient_mJ_per_K2_per_mol_of_atoms": 1.28, "density_g_per_cm3": 9.44, "volume_Å3_per_atom": 18.56, "magnetic_order": "none", "formation_energy_with_spin_orbit_eV_per_atom": -0.529, "band_gap_with_spin_orbit_eV": 0.0, "states_at_fermi_level_with_spin_orbit_per_eV_per_atom": 0.54, "dimensions_of_bonding": 3, "is_polar": false, "nearest_neighbours_Å": {"Ir–Ge": 2.42, "Ag–Ge": 2.55, "Ca–Ir": 3.25}, "neighbours": {"Ca": "6 Ir (4 at 3.25 and 2 at 3.38 Å), 8 Ge at 3.26 Å and 2 Ag at 3.38 Å", "Ir1": "4 Ge at 2.55 Å, 4 Ag at 3.02 Å and 4 Ca at 3.38 Å", "Ir2": "5 Ge (1 at 2.42 and 4 at 2.48 Å) and 4 Ca at 3.25 Å", "Ag": "4 Ge at 2.55 Å, 4 Ir at 3.02 Å and 4 Ca at 3.38 Å", "Ge1 and Ge2": "4 Ir at 2.48 Å, 4 Ge at 3.02 Å and 4 Ca at 3.26 Å", "Ge3": "3 Ir (1 at 2.42 and 2 at 2.55 Å), 2 Ag at 2.55 Å and 4 Ca at 3.26 Å"}, "shortest_distances_of_other_pairs_Å": {"Ir–Ir": 3.95}, "lowest_mixture_of_other_formulas": [{"formula": "CaIr2Ge2", "space_group": "I4/mmm", "share_of_atoms": 0.75, "formation_energy_eV_per_atom": -0.736, "structure_is_from": "the Materials Project"}, {"formula": "CaGe2", "space_group": "R-3m", "share_of_atoms": 0.15, "formation_energy_eV_per_atom": -0.56, "structure_is_from": "the Materials Project"}, {"formula": "Ag", "share_of_atoms": 0.1}], "energy_above_that_mixture_meV_per_atom": 100}, "structure": {"cell": {"a": 4.269, "c": 10.184}, "sites": [["Ca", "2g", 0, 0.5, 0.2578], ["Ir", "1a", 0, 0, 0], ["Ir", "2g", 0, 0.5, 0.6249], ["Ag", "1b", 0.5, 0.5, 0], ["Ge", "1c", 0.5, 0.5, 0.5], ["Ge", "1d", 0, 0, 0.5], ["Ge", "2g", 0, 0.5, 0.8626]], "relaxed_in": "r²SCAN", "before_relaxation": {"source": "a calculated one from the Alexandria database", "space_group": "P-4m2", "cell": {"a": 4.32, "c": 10.228}, "sites": [["Ca", "2g", 0, 0.5, 0.2574], ["Ir", "1a", 0, 0, 0], ["Ir", "2g", 0, 0.5, 0.6241], ["Ag", "1b", 0.5, 0.5, 0], ["Ge", "1c", 0.5, 0.5, 0.5], ["Ge", "1d", 0, 0, 0.5], ["Ge", "2g", 0, 0.5, 0.8631]]}}, "notes_on_the_results": {"notes": ["No lower state came from starting with parallel or opposed spins."]}, "run_times": {"relaxation_and_ground_state": ["The learned potential PET-MAD, first guess at the structure, which DFT may not use (10 atoms): 9 s on 4 vCPUs (Intel Xeon).", "r²SCAN single point, 9 runs (10 atoms): from 18 s (192 k-points, light settings) to 41 s (486 k-points) on 4 vCPUs (Intel Xeon), summing to 4.1 min.", "r²SCAN single point, 3 runs (20 atoms, spin-polarised, light settings): from 26 s (100 k-points) to 44 s (128 k-points) on 16 vCPUs (Intel Xeon), summing to 1.8 min.", "r²SCAN relaxation (10 atoms, 196 k-points, 4 steps): 42 s on 4 vCPUs (Intel Xeon).", "r²SCAN relaxation (10 atoms, 486 k-points, 5 steps): 12 s on 16 vCPUs (AMD EPYC).", "r²SCAN single point with band energies (10 atoms, 256 k-points, bands at 126 k-points): 28 s on 16 vCPUs (Intel Xeon).", "r²SCAN single point with density of states (10 atoms, 147 k-points, 1,176-point k-mesh for the density of states): 62 s on 4 vCPUs (Intel Xeon).", "r²SCAN+SOC single point with density of states (10 atoms, 147 k-points, 1,176-point k-mesh for the density of states): 51 s on 16 vCPUs (AMD EPYC).", "Together these used 77 vCPU-minutes."]}}